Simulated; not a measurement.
{"formula": "TaPt6Cu5", "space_group": "Cmmm", "property": "orbital make-up of the electronic states", "method": {"name": "r²SCAN, with Löwdin's projections of the states", "program": "our DFT code", "known_error": "In our tests on 61 crystals, our DFT code and VASP agreed within 0.05 eV on a centre and 1 point on a share nine times in ten, but another choice of orbitals often changes a share by 10 to 60% of itself, and typically moves a centre by 0.1 eV, or by 0.3 for an early metal's d and 0.7 for a metal's p."}, "notes": ["Our DFT code projects the states on free atoms' orbitals, made orthogonal by Löwdin's method, and our own script averages over energy, so counts and shares are approximate.", "A shell's centre is the mean energy of the middle 80% of its filled states, over all its element's atoms, and its marks are the means around their 10% and 90% points. Its count includes its share of the bonds, so a formally empty shell has one too.", "Energies are from the Fermi level, and states are counted down to −12 eV, or −17 for Ta 5d. A shell may have gaps between its marks, so its centre is a mean and needn't be a level. Weight in a distant band can pull a mark far out, and the centre too.", "Densities of states are of both spins, and are converged to about 5%, except beside narrow peaks and in dips. Those at the Fermi level are averaged over about 0.1 eV, so beside a steep edge they take in its tail.", "The rest of the states lies in shells that aren't named, such as most elements' outer s, or in no orbital, as between the atoms. Most metals' empty p shells aren't projected on, so their neighbours' counts and shares take in part of that weight.", "These states are calculated without spin–orbit coupling, which would split Pt 5d and Ta 5d."], "structure": {"cell": {"a": 3.938, "b": 11.759, "c": 7.227}, "sites": [["Ta", "2a", 0, 0, 0], ["Pt", "4l", 0, 0.5, 0.2471], ["Pt", "8n", 0, 0.1672, 0.2532], ["Cu", "2d", 0, 0, 0.5], ["Cu", "4i", 0, 0.3296, 0], ["Cu", "4j", 0, 0.3367, 0.5]], "relaxed_in": "r²SCAN", "starting_structure": "a calculated one from the Alexandria database"}, "values": {"filled_shells": {"Ta 5d": {"electrons_per_atom": 3.8, "centre_eV": -4.18, "lower_mark_eV": -6.5, "upper_mark_eV": -1.2}, "Pt 5d": {"electrons_per_atom": 9.1, "centre_eV": -3.59, "lower_mark_eV": -5.9, "upper_mark_eV": -1.1}, "Cu 3d": {"electrons_per_atom": 9.7, "centre_eV": -2.58, "lower_mark_eV": -4.5, "upper_mark_eV": -1.2}}, "states_at_the_fermi_level_per_eV_per_atom": 0.33, "mean_states_per_eV_per_atom_in_ranges_from_the_fermi_level": {"−1.5 to 0 eV": 1.04, "−0.3 to 0 eV": 0.38, "0 to 0.3 eV": 0.35, "0 to 1.5 eV": 0.38}, "shares_at_the_fermi_level_percent": {"Pt 5d": 41, "Cu 3d": 18, "Ta 5d": 9, "the rest": 32}, "states_at_the_fermi_level_per_eV_per_atom_of_its_element": {"Ta 5d": 0.35, "Pt 5d": 0.27, "Cu 3d": 0.14}}, "ground_state": {"method": "r²SCAN", "program": "our DFT code", "energy_above_hull_meV_per_atom": 0, "magnetic_order": "none"}, "notes_on_the_results": {"notes": ["Within 1.5 eV of the Fermi level the density of states, per eV and atom and averaged over about 0.1 eV, is highest (1.77) at −1.35 eV. Within 1.5 eV of the Fermi level it is lowest (0.29) at +0.85 eV."]}, "run_times": {"this_property": ["Our DFT code, r²SCAN single point with density of states (12 atoms, 500 k-points, 2,916-point k-mesh for the density of states): 44 s on 16 vCPUs (AMD EPYC)."]}}